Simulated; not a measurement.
{"material": "amorphous Al₀.₉Nd₀.₁O₁.₀₉N₀.₂₇ on SiGe", "family": "amorphous insulators on silicon, germanium and other cubic channels", "design": {"channel": "SiGe", "host": "Al", "guest": "Nd", "share": 0.1, "nitrogen": 0.2}, "what": "one periodic stack of amorphous Al₀.₉Nd₀.₁O₁.₀₉N₀.₂₇ and SiGe(001), with two interfaces", "formula": "Al55Nd6Ge44N19O79Si44", "method": "A stack is periodic, with two abrupt interfaces on SiGe(001), and has no native oxide, interlayer, hydrogen or fixed charge. The insulator has just enough extra anions to take the electrons of the faces' cut bonds. The channel is an unstrained, ordered cell of eight atoms, and not a random alloy. The insulator was melted and quenched between the faces by the learned potential PET-MAD, with every mass set to 25 u, under restraints that keep the channel whole, its back bonds free of anions, the anions apart and the film unpolarised. Then r²SCAN relaxed it for up to about eight steps at one k-point, with the channel's inner planes held, and lined up the two sides by the potentials at their atoms. The insulator's edges are medians over 6 cells of the glass alone, which PET-MAD quenched and r²SCAN relaxed. They are from PBE0 with 1/ε∞ of exact exchange, in one snapshot of PET-MAD's zero-point and 300 K vibrations. The channel's edges are HSE06's at r²SCAN's lattice, with the valence edge raised as spin–orbit coupling raises r²SCAN's. The code is our DFT code, but for the channel's lattice and spin–orbit shift and the glass's ε∞, which are VASP's.", "check_against_measurements": {"summary": "This method failed its check, against internal photoemission from one group on 12 channels and photoemission from seven groups on silicon. Between channels, a change in the insulator's conduction edge over the channel's valence edge was 0.68 eV off (root mean square), where 0.5 was allowed and predicting no change gives 0.70. A change of insulator was 0.69 eV off for electrons, against 0.64, and 0.87 for holes, against 0.92. Without silica, both were about twice as far off as predicting no change. Against internal photoemission, the conduction edges of insulators other than silica lay 0.5 eV too low on silicon, on average, and 0.5 eV too high on germanium. Barriers for holes were 0.7 eV too high on average, and Al₂O₃'s and HfO₂'s on silicon 0.9 to 2.3 eV too high. Nine of the alloy channels weren't compared, SiGe among them. The channel's gap, which the barrier for electrons subtracts, is unchecked, as are the density, the permittivity and the bonds.", "properties": {}}, "known_limit": "Where our DFT code holds a lanthanide's 4f shell in the core, it uses pslibrary's PAW files with an added f projector. That projector was set by agreement with VASP, so a repeat in VASP isn't wholly independent.", "caveats": ["The potential feels no long-range field, and it sets where the ions near the interface end up, and so the interface's dipole. Melting eight pairs again in r²SCAN moved their mean barriers by up to 0.7 eV, and the standard errors leave that out.", "A stack has a gap if r²SCAN gives it over 0.3 eV at its one k-point. The others are averaged in, and the mean is unsound if they are the majority.", "The learned potential treated Nd as La. DFT has Nd with its 4f shell in the core, so the edges leave out any 4f levels.", "By our own rule, a cell is partly crystallised if its cations' strongest Bragg peak is over half a perfect crystal's. Glassy ones have 0.15 to 0.4 of it, and some lie between.", "The hybrid's gaps of these glasses can miss those of real films by about 2 eV either way. Silica's is 9.9 eV against a measured 8.9 (Afanas'ev and Stesmans, 2000)."], "this_stack": {"electron_barrier_ev": 2.042, "hole_barrier_ev": 2.823, "r2scan_gap_at_one_k_point_ev": 0.544}, "mean_of_all_stacks": {"electron_barrier_ev": 2.13, "hole_barrier_ev": 2.737, "percent_with_a_gap": 70.0}, "partly_crystallised": false, "strongest_bragg_peak_of_the_cations": 0.121, "mean_atom_of_the_channel_faces": {"bonds_to_insulator_anions": 2.0, "bonds_to_insulator_cations": 0.188, "bonds_along_the_face": 0.0, "share_with_under_four_bonds": 0.0}, "largest_force_left_ev_angstrom": 0.353, "quench_ps": 13.8, "structure_from_learned_potential": {"lattice_angstrom": [[11.106, 0.0, 0.0], [0.0, 11.106, 0.0], [0.0, 0.0, 31.772]], "sites_fractional": [["Si", 0.0114, 0.0409, 0.4365], ["Ge", 0.234, 0.2425, 0.4403], ["Si", 0.039, 0.534, 0.4287], ["Ge", 0.2374, 0.7582, 0.4302], ["Si", 0.5514, 0.0139, 0.4452], ["Ge", 0.7478, 0.2498, 0.4397], ["Si", 0.5237, 0.5289, 0.4451], ["Ge", 0.736, 0.7408, 0.4429], ["Si", 0.1349, 0.3813, 0.3894], ["Ge", 0.3954, 0.1279, 0.4024], ["Si", 0.1126, 0.8941, 0.3923], ["Ge", 0.3922, 0.6345, 0.3957], ["Si", 0.6179, 0.3851, 0.3984], ["Ge", 0.8812, 0.1434, 0.3905], ["Si", 0.6291, 0.8773, 0.3951], ["Ge", 0.8794, 0.6332, 0.3947], ["Si", 0.0103, 0.2586, 0.3476], ["Ge", 0.2565, 0.0103, 0.3525], ["Si", 0.0025, 0.756, 0.3497], ["Ge", 0.2616, 0.5094, 0.3495], ["Si", 0.5049, 0.253, 0.3528], ["Ge", 0.7524, 0.0041, 0.3506], ["Si", 0.5089, 0.756, 0.3499], ["Ge", 0.7491, 0.5023, 0.3522], ["Si", 0.1223, 0.125, 0.3059], ["Ge", 0.3778, 0.375, 0.3059], ["Si", 0.1223, 0.625, 0.3059], ["Ge", 0.3778, 0.875, 0.3059], ["Si", 0.6223, 0.125, 0.3059], ["Ge", 0.8778, 0.375, 0.3059], ["Si", 0.6223, 0.625, 0.3059], ["Ge", 0.8778, 0.875, 0.3059], ["Si", 0.0027, 0.0, 0.2622], ["Ge", 0.2472, 0.25, 0.2622], ["Si", 0.0027, 0.5, 0.2622], ["Ge", 0.2472, 0.75, 0.2622], ["Si", 0.5027, 0.0, 0.2622], ["Ge", 0.7472, 0.25, 0.2622], ["Si", 0.5027, 0.5, 0.2622], ["Ge", 0.7472, 0.75, 0.2622], ["Si", 0.1223, 0.375, 0.2185], ["Ge", 0.3778, 0.125, 0.2185], ["Si", 0.1223, 0.875, 0.2185], ["Ge", 0.3778, 0.625, 0.2185], ["Si", 0.6223, 0.375, 0.2185], ["Ge", 0.8778, 0.125, 0.2185], ["Si", 0.6223, 0.875, 0.2185], ["Ge", 0.8778, 0.625, 0.2185], ["Si", 0.0027, 0.25, 0.1748], ["Ge", 0.2472, 0.0, 0.1748], ["Si", 0.0027, 0.75, 0.1748], ["Ge", 0.2472, 0.5, 0.1748], ["Si", 0.5027, 0.25, 0.1748], ["Ge", 0.7472, 0.0, 0.1748], ["Si", 0.5027, 0.75, 0.1748], ["Ge", 0.7472, 0.5, 0.1748], ["Si", 0.1223, 0.125, 0.1311], ["Ge", 0.3778, 0.375, 0.1311], ["Si", 0.1223, 0.625, 0.1311], ["Ge", 0.3778, 0.875, 0.1311], ["Si", 0.6223, 0.125, 0.1311], ["Ge", 0.8778, 0.375, 0.1311], ["Si", 0.6223, 0.625, 0.1311], ["Ge", 0.8778, 0.875, 0.1311], ["Si", 0.9997, 0.0056, 0.0855], ["Ge", 0.2517, 0.2422, 0.0869], ["Si", 0.004, 0.4974, 0.0875], ["Ge", 0.2404, 0.7585, 0.0891], ["Si", 0.4985, 0.0034, 0.0886], ["Ge", 0.7467, 0.257, 0.0854], ["Si", 0.5065, 0.5001, 0.0872], ["Ge", 0.7483, 0.744, 0.0842], ["Si", 0.1339, 0.3774, 0.0459], ["Ge", 0.3612, 0.1012, 0.0413], ["Si", 0.1081, 0.8688, 0.0423], ["Ge", 0.3876, 0.6435, 0.0519], ["Si", 0.6166, 0.3756, 0.0386], ["Ge", 0.8911, 0.1455, 0.0408], ["Si", 0.6152, 0.8807, 0.0456], ["Ge", 0.878, 0.6058, 0.0399], ["Si", 0.0502, 0.2485, 0.996], ["Ge", 0.2349, 0.9392, 0.9829], ["Si", 0.016, 0.7212, 0.9993], ["Ge", 0.2494, 0.5322, 0.0111], ["Si", 0.4888, 0.2348, 0.0037], ["Ge", 0.7268, 0.032, 0.0068], ["Si", 0.4765, 0.7756, 0.0024], ["Ge", 0.7631, 0.4673, 0.987], ["Al", 0.3052, 0.3565, 0.6243], ["O", 0.5636, 0.4772, 0.9275], ["N", 0.8558, 0.3606, 0.6816], ["Al", 0.4962, 0.6867, 0.5706], ["Al", 0.1171, 0.5139, 0.6403], ["Al", 0.1326, 0.2061, 0.6596], ["O", 0.506, 0.3702, 0.7494], ["Al", 0.3494, 0.6314, 0.872], ["O", 0.6762, 0.0944, 0.4586], ["O", 0.6426, 0.7218, 0.5535], ["O", 0.0536, 0.6622, 0.6298], ["Al", 0.9611, 0.3158, 0.8156], ["O", 0.3815, 0.8835, 0.8568], ["Al", 0.7727, 0.5051, 0.6675], ["O", 0.5108, 0.9571, 0.4893], ["O", 0.0575, 0.9105, 0.5949], ["O", 0.373, 0.8528, 0.9778], ["O", 0.432, 0.591, 0.6993], ["Al", 0.4105, 0.5752, 0.6429], ["Al", 0.2904, 0.9803, 0.8866], ["O", 0.2588, 0.8019, 0.4864], ["N", 0.0007, 0.4489, 0.4692], ["O", 0.6281, 0.626, 0.7818], ["Al", 0.1298, 0.0362, 0.807], ["Al", 0.1548, 0.9304, 0.7258], ["O", 0.3791, 0.6715, 0.8159], ["O", 0.7391, 0.7562, 0.9065], ["Al", 0.0982, 0.7783, 0.9084], ["N", 0.9807, 0.7632, 0.9505], ["O", 0.9383, 0.0154, 0.4814], ["Nd", 0.8613, 0.0413, 0.7395], ["Al", 0.506, 0.8784, 0.6193], ["O", 0.7744, 0.366, 0.9366], ["Al", 0.3746, 0.3319, 0.7726], ["O", 0.0988, 0.266, 0.7086], ["O", 0.47, 0.8526, 0.7666], ["N", 0.5127, 0.6805, 0.8819], ["O", 0.587, 0.9567, 0.9112], ["Al", 0.4497, 0.9702, 0.5392], ["N", 0.2003, 0.881, 0.7818], ["O", 0.9146, 0.9003, 0.667], ["O", 0.8256, 0.9801, 0.8786], ["Al", 0.2634, 0.207, 0.5407], ["Al", 0.9944, 0.3895, 0.7086], ["N", 0.8108, 0.2543, 0.4937], ["O", 0.6274, 0.6257, 0.459], ["O", 0.4867, 0.7121, 0.6285], ["O", 0.3493, 0.4703, 0.8834], ["Al", 0.7428, 0.9091, 0.9176], ["Al", 0.1744, 0.6713, 0.5036], ["Al", 0.3708, 0.4523, 0.5309], ["Nd", 0.1285, 0.9594, 0.5269], ["O", 0.6331, 0.2782, 0.5788], ["O", 0.6589, 0.9664, 0.7284], ["Al", 0.8787, 0.6705, 0.9183], ["Al", 0.0099, 0.5729, 0.8502], ["O", 0.6548, 0.5078, 0.7052], ["N", 0.2471, 0.3025, 0.4934], ["Al", 0.3789, 0.1347, 0.8118], ["O", 0.7599, 0.5899, 0.9503], ["O", 0.4263, 0.8326, 0.567], ["O", 0.3194, 0.5298, 0.9627], ["O", 0.1316, 0.1119, 0.454], ["O", 0.2932, 0.202, 0.6483], ["O", 0.0801, 0.7417, 0.5389], ["Al", 0.5452, 0.6865, 0.822], ["Al", 0.3461, 0.8245, 0.8006], ["O", 0.9901, 0.2974, 0.9531], ["Al", 0.0339, 0.9801, 0.6434], ["N", 0.4099, 0.2884, 0.9617], ["O", 0.1333, 0.6345, 0.9978], ["O", 0.0025, 0.4023, 0.764], ["O", 0.3369, 0.3238, 0.5692], ["Nd", 0.0009, 0.091, 0.9099], ["O", 0.4548, 0.4672, 0.4833], ["O", 0.2114, 0.691, 0.8868], ["Al", 0.2818, 0.2024, 0.942], ["O", 0.9243, 0.2643, 0.8713], ["O", 0.7624, 0.9908, 0.7998], ["Al", 0.6178, 0.6393, 0.9255], ["Al", 0.7549, 0.8413, 0.5431], ["Al", 0.8859, 0.9126, 0.8315], ["O", 0.5994, 0.213, 0.9017], ["Al", 0.0348, 0.2794, 0.5843], ["O", 0.6613, 0.864, 0.6453], ["O", 0.9887, 0.136, 0.6466], ["N", 0.1214, 0.35, 0.627], ["O", 0.874, 0.2706, 0.594], ["Al", 0.8954, 0.3928, 0.5056], ["O", 0.3739, 0.0783, 0.9207], ["O", 0.7569, 0.0147, 0.5474], ["O", 0.0772, 0.7809, 0.7188], ["O", 0.0221, 0.995, 0.844], ["O", 0.0798, 0.0586, 0.7523], ["Nd", 0.7134, 0.1616, 0.8406], ["O", 0.2282, 0.5325, 0.5236], ["O", 0.9716, 0.731, 0.8694], ["Al", 0.8456, 0.2238, 0.6485], ["Al", 0.8081, 0.7979, 0.6433], ["N", 0.4665, 0.5289, 0.57], ["N", 0.8293, 0.6647, 0.6782], ["O", 0.7802, 0.8156, 0.4895], ["O", 0.5887, 0.1245, 0.983], ["Al", 0.6233, 0.0056, 0.6747], ["O", 0.2605, 0.0665, 0.84], ["O", 0.0606, 0.5311, 0.6936], ["O", 0.8991, 0.4733, 0.8273], ["Al", 0.4111, 0.4378, 0.9349], ["O", 0.1558, 0.1588, 0.9757], ["Al", 0.526, 0.846, 0.8764], ["O", 0.9591, 0.5278, 0.9043], ["Nd", 0.5871, 0.7219, 0.7135], ["O", 0.3212, 0.06, 0.5358], ["Al", 0.8013, 0.0874, 0.4996], ["O", 0.2382, 0.3978, 0.7612], ["O", 0.0802, 0.6307, 0.7973], ["O", 0.3698, 0.2912, 0.8272], ["O", 0.1217, 0.1605, 0.5627], ["O", 0.5442, 0.0156, 0.5821], ["N", 0.173, 0.9339, 0.9247], ["N", 0.1761, 0.0031, 0.6744], ["O", 0.8384, 0.2365, 0.788], ["O", 0.8, 0.4847, 0.5379], ["N", 0.4624, 0.9739, 0.664], ["O", 0.559, 0.7056, 0.9704], ["Al", 0.5093, 0.4472, 0.7014], ["Al", 0.1261, 0.4851, 0.7839], ["Al", 0.646, 0.3652, 0.9011], ["Al", 0.9185, 0.3765, 0.9116], ["O", 0.3148, 0.1777, 0.7613], ["Al", 0.6661, 0.1153, 0.5914], ["O", 0.6707, 0.3755, 0.8471], ["Nd", 0.7319, 0.4466, 0.7798], ["O", 0.9331, 0.8487, 0.7839], ["Al", 0.0112, 0.7574, 0.5873], ["Al", 0.7539, 0.6125, 0.5726], ["Al", 0.5307, 0.1008, 0.93], ["Al", 0.1295, 0.4158, 0.5038], ["Al", 0.069, 0.7736, 0.7759], ["O", 0.0949, 0.216, 0.8078], ["O", 0.5249, 0.0777, 0.8075], ["Al", 0.9933, 0.6811, 0.6844], ["O", 0.7995, 0.9921, 0.9595], ["O", 0.1326, 0.4476, 0.8392], ["N", 0.1327, 0.6404, 0.4484], ["Al", 0.764, 0.3726, 0.5771], ["N", 0.7089, 0.4947, 0.6123], ["O", 0.0205, 0.3775, 0.5423], ["N", 0.719, 0.1169, 0.6473], ["O", 0.6082, 0.8384, 0.8289], ["Al", 0.2532, 0.3592, 0.8606], ["Al", 0.5967, 0.9459, 0.7839], ["N", 0.845, 0.7561, 0.5855], ["Al", 0.3269, 0.0532, 0.6625], ["O", 0.2674, 0.529, 0.6292], ["Al", 0.5547, 0.418, 0.6017], ["Al", 0.1593, 0.2308, 0.7573], ["N", 0.4593, 0.4044, 0.6483], ["O", 0.2051, 0.259, 0.8992]]}, "structure_after_r2scan": {"lattice_angstrom": [[11.106, 0.0, 0.0], [0.0, 11.106, 0.0], [0.0, 0.0, 31.772]], "sites_fractional": [["Si", 0.0096, 0.0322, 0.4358], ["Ge", 0.2315, 0.2334, 0.4398], ["Si", 0.0327, 0.5201, 0.4293], ["Ge", 0.2281, 0.7482, 0.4308], ["Si", 0.5435, 0.0021, 0.4428], ["Ge", 0.741, 0.2362, 0.4396], ["Si", 0.5149, 0.5177, 0.4413], ["Ge", 0.7269, 0.7291, 0.4415], ["Si", 0.1315, 0.3738, 0.3894], ["Ge", 0.3925, 0.1232, 0.4019], ["Si", 0.1099, 0.8858, 0.3923], ["Ge", 0.3853, 0.6321, 0.3951], ["Si", 0.6159, 0.3761, 0.3972], ["Ge", 0.8778, 0.1372, 0.3906], ["Si", 0.6251, 0.8681, 0.3938], ["Ge", 0.8764, 0.6254, 0.3955], ["Si", 0.0066, 0.2543, 0.3474], ["Ge", 0.2526, 0.0054, 0.3524], ["Si", 0.9976, 0.7507, 0.3498], ["Ge", 0.2567, 0.5045, 0.3494], ["Si", 0.5015, 0.2487, 0.3518], ["Ge", 0.7492, 0.9992, 0.3502], ["Si", 0.5036, 0.7512, 0.3489], ["Ge", 0.7465, 0.4983, 0.3516], ["Si", 0.1223, 0.125, 0.3059], ["Ge", 0.3778, 0.375, 0.3059], ["Si", 0.1223, 0.625, 0.3059], ["Ge", 0.3778, 0.875, 0.3059], ["Si", 0.6223, 0.125, 0.3059], ["Ge", 0.8778, 0.375, 0.3059], ["Si", 0.6223, 0.625, 0.3059], ["Ge", 0.8778, 0.875, 0.3059], ["Si", 0.0027, 0.0, 0.2622], ["Ge", 0.2472, 0.25, 0.2622], ["Si", 0.0027, 0.5, 0.2622], ["Ge", 0.2472, 0.75, 0.2622], ["Si", 0.5027, 0.0, 0.2622], ["Ge", 0.7472, 0.25, 0.2622], ["Si", 0.5027, 0.5, 0.2622], ["Ge", 0.7472, 0.75, 0.2622], ["Si", 0.1223, 0.375, 0.2185], ["Ge", 0.3778, 0.125, 0.2185], ["Si", 0.1223, 0.875, 0.2185], ["Ge", 0.3778, 0.625, 0.2185], ["Si", 0.6223, 0.375, 0.2185], ["Ge", 0.8778, 0.125, 0.2185], ["Si", 0.6223, 0.875, 0.2185], ["Ge", 0.8778, 0.625, 0.2185], ["Si", 0.0027, 0.25, 0.1748], ["Ge", 0.2472, 0.0, 0.1748], ["Si", 0.0027, 0.75, 0.1748], ["Ge", 0.2472, 0.5, 0.1748], ["Si", 0.5027, 0.25, 0.1748], ["Ge", 0.7472, 0.0, 0.1748], ["Si", 0.5027, 0.75, 0.1748], ["Ge", 0.7472, 0.5, 0.1748], ["Si", 0.1223, 0.125, 0.1311], ["Ge", 0.3778, 0.375, 0.1311], ["Si", 0.1223, 0.625, 0.1311], ["Ge", 0.3778, 0.875, 0.1311], ["Si", 0.6223, 0.125, 0.1311], ["Ge", 0.8778, 0.375, 0.1311], ["Si", 0.6223, 0.625, 0.1311], ["Ge", 0.8778, 0.875, 0.1311], ["Si", 0.9973, 0.005, 0.0857], ["Ge", 0.2476, 0.2465, 0.086], ["Si", 0.0036, 0.4969, 0.0868], ["Ge", 0.2361, 0.7596, 0.0899], ["Si", 0.4993, 0.0008, 0.0882], ["Ge", 0.7452, 0.2563, 0.0851], ["Si", 0.5029, 0.5002, 0.0871], ["Ge", 0.7496, 0.7423, 0.084], ["Si", 0.1292, 0.3804, 0.0418], ["Ge", 0.3576, 0.0997, 0.0424], ["Si", 0.1002, 0.8657, 0.0421], ["Ge", 0.3791, 0.641, 0.0525], ["Si", 0.6054, 0.3663, 0.0385], ["Ge", 0.8858, 0.141, 0.04], ["Si", 0.617, 0.8765, 0.0447], ["Ge", 0.8749, 0.5982, 0.0377], ["Si", 0.0418, 0.2395, 0.9955], ["Ge", 0.24, 0.9428, 0.9894], ["Si", 0.0048, 0.7206, 0.9962], ["Ge", 0.2414, 0.5438, 0.0068], ["Si", 0.4809, 0.2248, 0.002], ["Ge", 0.7255, 0.0266, 0.0045], ["Si", 0.4765, 0.7678, 0.0044], ["Ge", 0.7486, 0.4537, 0.9863], ["Al", 0.2907, 0.3304, 0.6233], ["O", 0.5543, 0.458, 0.9265], ["N", 0.8438, 0.331, 0.6813], ["Al", 0.4814, 0.6544, 0.567], ["Al", 0.1031, 0.4857, 0.6409], ["Al", 0.1209, 0.1751, 0.658], ["O", 0.4851, 0.3363, 0.7482], ["Al", 0.335, 0.614, 0.8735], ["O", 0.6699, 0.0791, 0.457], ["O", 0.6304, 0.6967, 0.5525], ["O", 0.0367, 0.6327, 0.6299], ["Al", 0.9363, 0.2815, 0.8152], ["O", 0.3657, 0.862, 0.8582], ["Al", 0.7573, 0.474, 0.6675], ["O", 0.4959, 0.9428, 0.4855], ["O", 0.0447, 0.8843, 0.5947], ["O", 0.3749, 0.8507, 0.9813], ["O", 0.4247, 0.5677, 0.699], ["Al", 0.3943, 0.5511, 0.6444], ["Al", 0.2793, 0.9624, 0.888], ["O", 0.2449, 0.79, 0.4872], ["N", 0.9936, 0.4351, 0.47], ["O", 0.6103, 0.5969, 0.783], ["Al", 0.1121, 0.9929, 0.8095], ["Al", 0.1381, 0.9019, 0.7248], ["O", 0.363, 0.6492, 0.8179], ["O", 0.7206, 0.7445, 0.9085], ["Al", 0.1242, 0.7602, 0.9262], ["N", 0.9653, 0.7509, 0.9457], ["O", 0.9379, 0.999, 0.4807], ["Nd", 0.8367, 0.9924, 0.743], ["Al", 0.4906, 0.8458, 0.6156], ["O", 0.7597, 0.3465, 0.9385], ["Al", 0.3458, 0.3217, 0.7715], ["O", 0.0861, 0.23, 0.707], ["O", 0.4485, 0.8243, 0.7643], ["N", 0.4982, 0.6604, 0.8832], ["O", 0.5778, 0.9401, 0.9092], ["Al", 0.4343, 0.9413, 0.5359], ["N", 0.1838, 0.8507, 0.7808], ["O", 0.8962, 0.8736, 0.6662], ["O", 0.8221, 0.9556, 0.8743], ["Al", 0.2511, 0.1819, 0.5401], ["Al", 0.9842, 0.3546, 0.7084], ["N", 0.8059, 0.2348, 0.493], ["O", 0.6199, 0.612, 0.4566], ["O", 0.4668, 0.6808, 0.6241], ["O", 0.3289, 0.4526, 0.8849], ["Al", 0.7347, 0.8978, 0.9154], ["Al", 0.1656, 0.6537, 0.5035], ["Al", 0.359, 0.422, 0.5256], ["Nd", 0.1149, 0.9363, 0.5284], ["O", 0.6185, 0.2507, 0.5766], ["O", 0.6375, 0.9245, 0.7241], ["Al", 0.8613, 0.6535, 0.9149], ["Al", 0.9681, 0.5433, 0.8446], ["O", 0.6412, 0.4744, 0.7061], ["N", 0.245, 0.2884, 0.4941], ["Al", 0.3515, 0.1216, 0.8108], ["O", 0.749, 0.5738, 0.9493], ["O", 0.4124, 0.8018, 0.5623], ["O", 0.3253, 0.5324, 0.9616], ["O", 0.1287, 0.1046, 0.4527], ["O", 0.2797, 0.1721, 0.6457], ["O", 0.0683, 0.7204, 0.5386], ["Al", 0.5288, 0.6613, 0.8229], ["Al", 0.3303, 0.7991, 0.8008], ["O", 0.9818, 0.2828, 0.952], ["Al", 0.0163, 0.9531, 0.6432], ["N", 0.3954, 0.2782, 0.9616], ["O", 0.1414, 0.6615, 0.9844], ["O", 0.0196, 0.3424, 0.7654], ["O", 0.3239, 0.2975, 0.5688], ["Nd", 0.9994, 0.0733, 0.9053], ["O", 0.4384, 0.4509, 0.4766], ["O", 0.2002, 0.6795, 0.8894], ["Al", 0.271, 0.186, 0.9419], ["O", 0.8994, 0.2401, 0.872], ["O", 0.7184, 0.9744, 0.7954], ["Al", 0.6038, 0.624, 0.9264], ["Al", 0.7418, 0.8181, 0.5432], ["Al", 0.9038, 0.8464, 0.8427], ["O", 0.5924, 0.1897, 0.9011], ["Al", 0.0209, 0.2526, 0.5842], ["O", 0.6444, 0.8317, 0.6421], ["O", 0.9766, 0.1097, 0.6425], ["N", 0.1093, 0.3229, 0.6269], ["O", 0.86, 0.2468, 0.5931], ["Al", 0.8886, 0.3741, 0.5061], ["O", 0.3659, 0.0664, 0.9198], ["O", 0.7498, 0.993, 0.5461], ["O", 0.0544, 0.7539, 0.7186], ["O", 0.0392, 0.9295, 0.8541], ["O", 0.0585, 0.0239, 0.7528], ["Nd", 0.6922, 0.1298, 0.8384], ["O", 0.2196, 0.5145, 0.5227], ["O", 0.9113, 0.6939, 0.8605], ["Al", 0.8305, 0.194, 0.6474], ["Al", 0.7916, 0.7696, 0.6424], ["N", 0.4613, 0.4956, 0.5632], ["N", 0.8096, 0.6365, 0.678], ["O", 0.7674, 0.8023, 0.4889], ["O", 0.5782, 0.1137, 0.982], ["Al", 0.6073, 0.9735, 0.671], ["O", 0.2431, 0.043, 0.8404], ["O", 0.042, 0.5004, 0.6942], ["O", 0.8752, 0.4375, 0.8183], ["Al", 0.4015, 0.4251, 0.9346], ["O", 0.1467, 0.146, 0.9773], ["Al", 0.5126, 0.8256, 0.876], ["O", 0.933, 0.5042, 0.8996], ["Nd", 0.5792, 0.6912, 0.7161], ["O", 0.3055, 0.033, 0.5346], ["Al", 0.7958, 0.0667, 0.4987], ["O", 0.2495, 0.4353, 0.7614], ["O", 0.0485, 0.6003, 0.7958], ["O", 0.3452, 0.277, 0.8268], ["O", 0.1074, 0.1356, 0.5603], ["O", 0.5344, 0.9828, 0.5775], ["N", 0.1769, 0.9221, 0.9331], ["N", 0.16, 0.976, 0.6739], ["O", 0.8131, 0.2099, 0.7869], ["O", 0.7897, 0.4616, 0.538], ["N", 0.4463, 0.9442, 0.6591], ["O", 0.5498, 0.6877, 0.9726], ["Al", 0.4932, 0.4186, 0.7009], ["Al", 0.1165, 0.4599, 0.7851], ["Al", 0.6334, 0.342, 0.9006], ["Al", 0.9007, 0.3532, 0.9117], ["O", 0.2729, 0.1715, 0.7631], ["Al", 0.6515, 0.0876, 0.5889], ["O", 0.6489, 0.3495, 0.8462], ["Nd", 0.695, 0.4075, 0.779], ["O", 0.922, 0.8324, 0.7877], ["Al", 0.9986, 0.7311, 0.5871], ["Al", 0.7391, 0.5864, 0.5727], ["Al", 0.5219, 0.0803, 0.9292], ["Al", 0.1208, 0.3976, 0.5047], ["Al", 0.0517, 0.745, 0.775], ["O", 0.0543, 0.1601, 0.8126], ["O", 0.4945, 0.0587, 0.805], ["Al", 0.9738, 0.6497, 0.6843], ["O", 0.7919, 0.9907, 0.9552], ["O", 0.1086, 0.4175, 0.8395], ["N", 0.1281, 0.6263, 0.4477], ["Al", 0.7487, 0.3464, 0.5759], ["N", 0.6932, 0.4669, 0.612], ["O", 0.0129, 0.354, 0.5425], ["N", 0.7025, 0.0883, 0.6446], ["O", 0.5839, 0.8146, 0.8271], ["Al", 0.2343, 0.3415, 0.8619], ["Al", 0.5682, 0.9243, 0.7814], ["N", 0.8324, 0.7295, 0.5848], ["Al", 0.3113, 0.0228, 0.6599], ["O", 0.2525, 0.5048, 0.6294], ["Al", 0.5376, 0.3909, 0.5994], ["Al", 0.1093, 0.1848, 0.759], ["N", 0.4439, 0.3815, 0.6468], ["O", 0.1874, 0.2345, 0.8992]]}, "definitions": "The barrier for holes is the channel's valence edge less the insulator's, and that for electrons is the insulator's conduction edge less the channel's. By our own rule, the glass's valence edge passes over one filled level for every 20 anions, which in oxides usually puts it 0.2 to 0.7 eV under the highest, and with nitrogen can put it further. Its conduction edge passes over up to as many empty levels that are spread over fewer than ten atoms.", "run_times": ["r²SCAN and HSE06 on the channel's crystal in our DFT code (8 atoms): 40 s on 16 vCPUs (AMD EPYC).", "melt, quench and vibrations of the glass with PET-MAD, 6 runs (123 atoms): 3,201 to 4,872 s each on 4 vCPUs (AMD EPYC).", "r²SCAN relaxation of the glass in our DFT code, 6 runs (123 atoms): 141 to 257 s each on 16 vCPUs (AMD EPYC, Intel Xeon).", "levels of the glass in our DFT code, once with HSE06 and twice with dielectric-dependent PBE0, 6 runs (123 atoms): 137 to 252 s each on 16 vCPUs (AMD EPYC, Intel Xeon).", "melt and quench of the insulator on the channel with PET-MAD, 10 runs (247 atoms): 1,049 to 2,420 s each on 16 vCPUs (AMD EPYC).", "r²SCAN relaxation of the stack in our DFT code, 10 runs (247 atoms): 175 to 553 s each on 16 vCPUs (AMD EPYC, Intel Xeon)."]}